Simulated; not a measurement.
{"formula": "C23H15BrO", "space_group": "P2_1", "property": "relaxed structure and formation energy", "method": {"name": "r²SCAN+rVV10", "program": "dft", "known_error": "On molecular and organic crystals with hydrogen in our tests, none with a Hubbard U, it put 14 formation energies 0.1 eV per atom below their measured enthalpies, and made volumes 5% too small, on average. Its competing phases and elements may have used any of our builds. Put on one zero, their energies agreed within 0.13 meV per atom in nine of ten, but about one magnetic run in fifty ended in another state."}, "notes": ["The hull is built from a list of measured and predicted phases of these elements, in the same method. Most of those were relaxed by a learned potential and then loosely by DFT, which in a few left the potential's cell as it was.", "The formation energy leaves out zero-point energy, which matters with so much hydrogen.", "The cohesive energy is relative to free atoms, and not to free molecules.", "An organic compound can lie far above the hull and still keep, since its bonds change only over high barriers.", "The groups are judged by their atoms' distances, and leave out bonds to metals.", "A label such as C1 counts that element's sites, in the structure's order.", "The formation energy is relative to graphite, H₂ molecules, O₂ molecules and solid Br₂.", "Our list of phases has no other structure of this formula, so none was compared.", "In a crystal of molecules, the gap in r²SCAN+rVV10 was typically 35 to 45% narrower than by G₀W₀ in our tests."], "values": {"formation_energy_eV_per_atom": -0.014, "energy_above_hull_meV_per_atom": 186, "cohesive_energy_eV_per_atom": 5.43, "band_gap_eV": 2.48, "gap_is_direct": false, "least_direct_gap_eV": 2.58, "density_g_per_cm3": 1.64, "volume_Å3_per_atom": 9.82, "magnetic_order": "none", "covalent_groups_of_non_metals_per_formula_unit": {"C23H15BrO": 1}, "dimensions_of_bonding": 0, "is_polar": true, "nearest_neighbours_Å": {"C–H": 1.08, "C–O": 1.35, "C–C": 1.36, "C–Br": 1.91}, "neighbours": {"C1, C3, C6, C7, C8, C9, C12, C16, C17, C18, C21 and C22": "1 H at 1.08 to 1.09 Å and 2 C at 1.36 to 1.42 Å (C–C–C 119 to 122°)", "C2, C4, C10, C13, C14, C15, C19 and C20": "3 C at 1.41 to 1.45 Å", "C5": "3 H at 1.09 Å and 1 O at 1.42 Å", "C11": "1 O at 1.35 Å and 2 C at 1.38 and 1.41 Å", "C23": "2 C at 1.36 and 1.43 Å (123° apart) and 1 Br at 1.91 Å", "H1, H2, H3, H4, H5, H6, H7, H8, H9, H10, H11, H12, H13, H14 and H15": "1 C at 1.08 to 1.09 Å", "O": "2 C at 1.35 and 1.42 Å (118° apart)", "Br": "1 C at 1.91 Å"}, "lowest_mixture_of_other_formulas": [{"formula": "C", "share_of_atoms": 0.5}, {"formula": "CH4", "space_group": "I-43m", "share_of_atoms": 0.375, "formation_energy_eV_per_atom": -0.258, "structure_is_from": "the Materials Project"}, {"formula": "(H3O)Br", "space_group": "R3m", "share_of_atoms": 0.125, "formation_energy_eV_per_atom": -0.827, "structure_is_from": "the Materials Project"}], "energy_above_that_mixture_meV_per_atom": 186}, "structure": {"cell": {"a": 11.134, "b": 6.162, "c": 12.448, "beta": 113.11}, "sites": [["C", "2a", 0.0024, 0, 0.2799], ["C", "2a", 0.0091, 0.3655, 0.3528], ["C", "2a", 0.0429, 0.0301, 0.5979], ["C", "2a", 0.0643, 0.6729, 0.6932], ["C", "2a", 0.0838, 0.5759, 0.0572], ["C", "2a", 0.1294, 0.0202, 0.2898], ["C", "2a", 0.1379, 0.385, 0.3584], ["C", "2a", 0.1564, 0.9956, 0.5841], ["C", "2a", 0.1975, 0.2159, 0.3268], ["C", "2a", 0.1955, 0.6535, 0.696], ["C", "2a", 0.2251, 0.3257, 0.0202], ["C", "2a", 0.2273, 0.447, 0.9277], ["C", "2a", 0.2311, 0.8043, 0.6277], ["C", "2a", 0.2871, 0.4835, 0.7541], ["C", "2a", 0.2893, 0.368, 0.8561], ["C", "2a", 0.2912, 0.125, 0.0491], ["C", "2a", 0.339, 0.7618, 0.5978], ["C", "2a", 0.3594, 0.0522, 0.9855], ["C", "2a", 0.3625, 0.1724, 0.8899], ["C", "2a", 0.3861, 0.4333, 0.712], ["C", "2a", 0.4088, 0.5749, 0.6323], ["C", "2a", 0.4452, 0.1067, 0.8336], ["C", "2a", 0.4608, 0.2404, 0.7533], ["H", "2a", 0.0138, 0.676, 0.4357], ["H", "2a", 0.0112, 0.5675, 0.9674], ["H", "2a", 0.0462, 0.3458, 0.7467], ["H", "2a", 0.0348, 0.5852, 0.1176], ["H", "2a", 0.1448, 0.7199, 0.0671], ["H", "2a", 0.1774, 0.8826, 0.2695], ["H", "2a", 0.1904, 0.5345, 0.3933], ["H", "2a", 0.1917, 0.112, 0.5381], ["H", "2a", 0.1791, 0.6025, 0.9081], ["H", "2a", 0.2965, 0.2319, 0.3317], ["H", "2a", 0.2893, 0.035, 0.1233], ["H", "2a", 0.3613, 0.877, 0.5423], ["H", "2a", 0.4141, 0.9018, 0.0091], ["H", "2a", 0.4848, 0.5356, 0.6018], ["H", "2a", 0.4999, 0.9567, 0.86], ["O", "2a", 0.161, 0.3843, 0.088], ["Br", "2a", 0.4121, 0.6598, 0.3072]], "relaxed_in": "r²SCAN+rVV10", "before_relaxation": {"source": "a measured one from the Crystallography Open Database", "space_group": "P2_1", "cell": {"a": 11.158, "b": 6.258, "c": 12.637, "beta": 113.21}, "sites": [["C", "2a", 0.0023, 0, 0.2815], ["C", "2a", 0.0086, 0.3597, 0.3528], ["C", "2a", 0.0434, 0.0239, 0.5982], ["C", "2a", 0.0641, 0.6706, 0.6915], ["C", "2a", 0.09, 0.5771, 0.0567], ["C", "2a", 0.1282, 0.022, 0.2906], ["C", "2a", 0.1368, 0.3802, 0.3573], ["C", "2a", 0.1558, 0.9903, 0.5848], ["C", "2a", 0.1949, 0.2148, 0.3251], ["C", "2a", 0.1958, 0.6531, 0.6945], ["C", "2a", 0.2284, 0.3285, 0.0159], ["C", "2a", 0.229, 0.4474, 0.9242], ["C", "2a", 0.2308, 0.8017, 0.6273], ["C", "2a", 0.2876, 0.4844, 0.751], ["C", "2a", 0.2908, 0.3684, 0.8524], ["C", "2a", 0.2952, 0.1328, 0.0438], ["C", "2a", 0.3396, 0.7592, 0.5976], ["C", "2a", 0.362, 0.0605, 0.9817], ["C", "2a", 0.3638, 0.1781, 0.8859], ["C", "2a", 0.3858, 0.4357, 0.7094], ["C", "2a", 0.4078, 0.5776, 0.6305], ["C", "2a", 0.4471, 0.1142, 0.8288], ["C", "2a", 0.4602, 0.2449, 0.7501], ["H", "2a", 0.0005, 0.6532, 0.4243], ["H", "2a", 0.0201, 0.5604, 0.9826], ["H", "2a", 0.0404, 0.3703, 0.7429], ["H", "2a", 0.0546, 0.6017, 0.1137], ["H", "2a", 0.1431, 0.6966, 0.0549], ["H", "2a", 0.1698, 0.9065, 0.2734], ["H", "2a", 0.182, 0.5076, 0.3824], ["H", "2a", 0.1851, 0.0924, 0.5471], ["H", "2a", 0.1887, 0.5805, 0.909], ["H", "2a", 0.2783, 0.2306, 0.3262], ["H", "2a", 0.2935, 0.0525, 0.1051], ["H", "2a", 0.3634, 0.859, 0.5549], ["H", "2a", 0.4074, 0.9322, 0.002], ["H", "2a", 0.4701, 0.5436, 0.6015], ["H", "2a", 0.4912, 0.9844, 0.8464], ["O", "2a", 0.1671, 0.3891, 0.0849], ["Br", "2a", 0.4151, 0.6651, 0.3115]]}}, "measured": ["Measured at 93 K: a = 11.158 Å, b = 6.258 Å, c = 12.637 Å and β = 113.21° (Usui et al., The Journal of organic chemistry, 2015; COD 4031100). The relaxed volume is 3.1% smaller. In the measured cell, the relaxed fractional coordinates put every atom but H within 0.11 Å of its measured place, and every H within 0.28 Å. A measured place of H is often rough, above all where it was found with X-rays, which hardly see H and put it too near the atom that it is bonded to."], "notes_on_the_results": {"notes": ["DFT reaches this structure both by itself and after a learned potential has taken the relaxation's first steps. No distortion of lower symmetry was looked for, except any that an order of spins or orbitals brings, so the crystal may be unstable against one.", "The strongest bonds, judged by their lengths, form separate C₂₃H₁₅OBr groups, and the shortest contact between those is H–H at 2.35 Å. Between atoms other than H it is C–O at 3.02 Å.", "No moments survive from a start with parallel spins.", "The band gap is indirect, from the zone-boundary point k = (0.5, 0, 0) to a point near k = (0, 0.46, 0.42). The least direct gap lies at the zone-boundary point k = (0.5, 0, 0). Here k is in the reciprocal axes of the conventional cell."]}, "run_times": {"relaxation_and_ground_state": ["The learned potential PET-MAD, first guess at the structure, which DFT may not use (80 atoms): 45 s on 4 vCPUs (Intel Xeon).", "r²SCAN+rVV10 single point, 2 runs (80 atoms, 12 k-points, spin-polarised): 18 to 28 s each on 16 vCPUs.", "r²SCAN+rVV10 relaxation, 4 runs (80 atoms): from 22 s (12 k-points, 6 steps) to 66 s (12 k-points, 13 steps) on 16 vCPUs, summing to 2.6 min.", "r²SCAN+rVV10 single point with band energies, 3 runs (80 atoms, 12 k-points): from 17 s (bands at 16 k-points) to 26 s (bands at 48 k-points) on 16 vCPUs (AMD EPYC), summing to 65 s.", "Together these used 74 vCPU-minutes."]}}